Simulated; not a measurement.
{"formula": "PtTi4S8", "space_group": "C2/m", "property": "electric field gradients and quadrupole couplings", "method": {"name": "r²SCAN", "program": "dft", "known_error": "In our tests on 74 crystals, 83 quadrupole couplings of various elements lay typically 10% from the measured ones, and within 25% four times in five, though small ones can be far off."}, "notes": ["The gradients are for atoms at rest. Vzz is the tensor's principal value of largest size. A coupling is the size of eQVzz/h, for the isotope's tabulated quadrupole moment Q (Stone, IAEA, INDC(NDS)-0833, 2021). A site's number counts its element's sites in the structure's order.", "Spin–orbit coupling is left out, which can move the gradients at and beside Pt. In our tests it moved some heavy elements' by next to nothing, and Bi's in Bi₂Se₃ by over half."], "caution": "Some of these results are doubtful; see the notes after them.", "values": {"sites": {"Pt": {"Vzz_1e21_V_per_m2": null}, "Ti1": {"Vzz_1e21_V_per_m2": 1.63, "asymmetry": 0.73, "Vzz_axis": "at 79° to its shortest bond (to S)", "isotope": "49Ti", "quadrupole_coupling_size_MHz": 9.73, "highest_NQR_line_MHz": 1.97}, "Ti2": {"Vzz_1e21_V_per_m2": -1.99, "asymmetry": 0.36, "Vzz_axis": "at 22° to its shortest bond (to S)", "isotope": "49Ti", "quadrupole_coupling_size_MHz": 11.9, "highest_NQR_line_MHz": 2.51}, "S1": {"Vzz_1e21_V_per_m2": 8.25, "asymmetry": 0.12, "isotope": "33S", "quadrupole_coupling_size_MHz": 13.8, "highest_NQR_line_MHz": 6.94}, "S2": {"Vzz_1e21_V_per_m2": -1.19, "asymmetry": 0.1, "isotope": "33S", "quadrupole_coupling_size_MHz": 2.0, "highest_NQR_line_MHz": 1.0}, "S3": {"Vzz_1e21_V_per_m2": 7.4, "asymmetry": 0.15, "isotope": "33S", "quadrupole_coupling_size_MHz": 12.4, "highest_NQR_line_MHz": 6.23}}}, "structure": {"cell": {"a": 11.62, "b": 6.881, "c": 8.194, "beta": 133.85}, "sites": [["Pt", "2a", 0, 0, 0], ["Ti", "4h", 0, 0.2598, 0.5], ["Ti", "4i", 0.2606, 0, 0.0036], ["S", "4i", 0.0308, 0, 0.3284], ["S", "4i", 0.4592, 0, 0.6686], ["S", "8j", 0.212, 0.2477, 0.1713]], "relaxed_in": "r²SCAN", "starting_structure": "a guess, made by putting other elements into another crystal's structure, and relaxing or resizing it with learned potentials"}, "ground_state": {"method": "r²SCAN", "program": "dft", "energy_above_hull_meV_per_atom": 37, "magnetic_order": "none"}, "notes_on_the_results": {"notes": ["In 10²¹ V/m², Vzz comes out as −2.66 (asymmetry 0.88) at Pt. That isn't given as a value, since it's what is left of large parts that cancel, on which our codes have disagreed.", "At S1, S2 and S3, a coarser mesh of k-points may change the gradient by up to a quarter, or by 0.04 × 10²¹ V/m² where it is small.", "Where the asymmetry is near 1, Vzz's sign and axis say little."]}, "run_times": {"this_property": ["r²SCAN single point with electric field gradients, 2 runs (13 atoms): 9 s (360 k-points) and 19 s (768 k-points) on 16 vCPUs (AMD EPYC)."]}}